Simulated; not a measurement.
{"formula": "NpBr3F", "space_group": "Ima2", "property": "magnetic ground state among collinear orders", "method": {"name": "r²SCAN+rVV10", "program": "dft", "known_error": "On compounds of Ce, Yb and the actinides in our tests, it told rightly whether a magnet has a net moment or is an antiferromagnet in 29 of 41, and gave moments to 30 of 43 that have no magnetic order."}, "notes": ["The moments are spins alone, and a site's is that within a sphere whose radius is about 0.4 of its atom's shortest bond.", "A label such as Br1 counts that element's sites, in the structure's order.", "The values with spin–orbit coupling rest on a further run, with no atom moved and the spins started along c. All the others leave it out. A small change in an actinide's spin doesn't show that the coupling matters little.", "A partly filled 5f shell has several states in r²SCAN, and a calculation can end in one that is up to 0.1 eV per atom above the lowest, with another gap and another ranking of the magnetic orders.", "The moments on neptunium are the spins alone, without the orbital moment, which opposes the spin and is usually as large or larger. The real moments on neptunium, and their order, may be quite different, or they may vanish.", "r²SCAN puts the filled 5f levels of neptunium too high and the empty ones too low, so the real gap may be much wider than r²SCAN's, as it was by 1.5 to 2 eV in our tests of three dioxides."], "caution": "Some of these results are doubtful; see the notes after them.", "structure": {"cell": {"a": 8.788, "b": 7.957, "c": 8}, "sites": [["Np", "4b", 0.25, 0.069, 0], ["Br", "4b", 0.25, 0.0763, 0.3461], ["Br", "8c", 0.0502, 0.7143, 0.5312], ["F", "4b", 0.25, 0.0285, 0.7506]], "relaxed_in": "r²SCAN+rVV10", "starting_structure": "a calculated one from the Alexandria database"}, "values": {"magnetic_order": "ferromagnetic", "kind_of_order_is_decided_in_this_method": true, "net_moment_μB_per_formula_unit": 3.0, "magnetisation_T": 0.25, "site_moments_μB": {"Np": 2.46, "Br1": -0.05, "Br2": -0.03}, "with_spin_orbit": {"sizes_of_spin_moments_μB": {"Np": 2.34}, "net_spin_moment_μB_per_formula_unit": 2.89}, "without_it_on_the_same_k_points": {"sizes_of_spin_moments_μB": {"Np": 2.46}, "net_spin_moment_μB_per_formula_unit": 3.0}, "list_of_orders": [{"order": "parallel spins", "energy_meV_per_magnetic_atom": 0}, {"order": "spins opposed in half of the Np–Np pairs at 4.53 Å, none at 4.93 Å and all at 6.46 Å", "energy_meV_per_magnetic_atom": 1.9}, {"order": "spins opposed in half of the Np–Np pairs at 4.53 Å, none at 4.93 Å and none at 6.46 Å", "energy_meV_per_magnetic_atom": 1.9}, {"order": "spins opposed in half of the Np–Np pairs at 4.53 Å, half at 4.93 Å and half at 6.46 Å", "energy_meV_per_magnetic_atom": 3.2}, {"order": "spins opposed in all of the Np–Np pairs at 4.53 Å, none at 4.93 Å and none at 6.46 Å", "energy_meV_per_magnetic_atom": 4.0}]}, "ground_state": {"method": "r²SCAN+rVV10", "program": "dft", "energy_above_hull_meV_per_atom": 45}, "notes_on_the_results": {"notes": ["A run with spin–orbit coupling can settle in several states, so it was started both afresh and from the saved density of a run without the coupling. The start from the density gives the values with the coupling, since it ended 58 meV per Np atom below the fresh start, which had a gap of 1.09 eV. These starts can't rule out a still lower state. Each run that read the density was on the DFT code, and its time includes a repeat of the run that saved it.", "By their coarse meshes of k-points, the list's energies can be several meV off.", "This is the lowest state found from 14 collinear starts. The list's distances and energies, per Np, are from rougher runs with fewer k-points, on the structure relaxed from parallel spins. With the full k-points, and relaxed only where that promised a gain, the best other state lies 1.9 meV per Np higher. The list leaves out further states, from +3.4 up."]}}